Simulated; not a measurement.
{"step": "NH3* + Cl* → NH2* + HCl*", "face": "ScSi(010)", "about": "Part of a network of reactions for the thermal atomic layer deposition of ScSi on itself. The slab was cut from the crystal at rev-vdW-DF2's lattice (a = 3.975, b = 9.870, c = 3.658 Å), and is 7.6 Å thick, with its lowest 50% of atoms held and Sc and Si outermost. In rev-vdW-DF2 it had the lowest surface energy of 26 endings of 9 low-index faces that aren't polar, each in its smallest cell, at chemical potentials midway between those of the film's equilibria with its two neighbouring solids. In rev-vdW-DF2's tests of this slab with Cl, CO and an adatom, a finer k-mesh than the energies' moved an energy of adsorption by up to 0.01 eV (0.6%), a wider cell (where the site was the same) by 0.007 eV (0.3%), and more held layers by 0.02 eV (1.1%), where the percentages are of those energies' mean size. Its low work function can bring the program's warning of density in the vacuum, but 7.5 Å more vacuum moved the energies of HN(CH₃)₂, CH₃ and Br by at most 0.001 eV (0.1% of their binding).", "method": "Plane-wave PAW DFT in our DFT code. rev-vdW-DF2 made the structures and vibrations, from starts that learned potentials proposed, and r²SCAN+rVV10, optB88-vdW and RPBE are single points on those structures. optB88-vdW is close kin to rev-vdW-DF2, so their agreement shows little, and RPBE has no dispersion, so it binds large fragments too weakly. A star marks what is adsorbed. Each fragment is alone in its cell on a clean face, where a film that grows is crowded and rough. Energies are electronic, with no zero-point energy unless they say so. The slab is Sc32Si32, with its lowest 32 atoms held, in a cell of 1.16 nm² by 27.5 Å, with a dipole correction. Its k-mesh is 2×2 shifted for structures and 3×3 for energies, which are extrapolated from a Gaussian smearing of 0.2 eV. Each energy had a search for lower electronic states. rev-vdW-DF2's also tested for a magnet, and the other methods have spin only where it found one. Wavenumbers are with the slab held still, so by the reduced mass the stretch of a bond to one of its atoms is too low, by up to about half where that atom is much the lighter. Reactants and products are each at their lowest found, and apart, from runs that aren't among those timed here. Atoms count as bonded within 1.22 times the sum of their covalent radii plus 0.1 Å, and hollows of different stacking aren't told apart.", "search": "The learned potential PET-MAD began 36 scans and 80 guesses with the bonds half made, and refined the lowest. Another learned potential climbed from 32 copies of the lowest tops. DFT tried 1 of the lowest paths, and a lower one may exist. Moves between sites and conformers are taken to be faster than the step. One calculator jumped between all these structures, which is the likely cause of any warning on its trajectory's energy.", "known_errors": ["Against 15 barriers of small molecules on Ru, Rh, Ir and NiAl, derived from measurements (three are those of functionals that match molecular beams, one of them RPBE), the mean absolute error was 0.41 eV (46% of the mean size) in rev-vdW-DF2, 0.50 (55%) in r²SCAN+rVV10, 0.35 (39%) in optB88-vdW and 0.16 (18%) in RPBE. On average rev-vdW-DF2 put the 7 from the gas 0.56 eV (77%) too low, the 5 splittings on the surface 0.29 eV (31%) too low and the 3 recombinations 0.28 eV (22%) too high. In rev-vdW-DF2, 29 differences between them of over 0.2 eV (0.87 on average) were 58% off, and 86% had the right sign. So rev-vdW-DF2 missed our pass mark (0.2 eV and 25%, with differences under 50% off and 85% right in sign). RPBE met it. Trends between faces are barely tested. No measured case had a halogen, a precursor or a large ligand, or was on Mo or a silicide.", "A random 162 steps were searched again on PET-MAD alone, about three times as hard and from another seed. In rev-vdW-DF2 its top was over 0.1 eV lower (about 14% of a typical barrier) in 24, and that much higher in 11. Only 10 of the lower ones were converged saddles that lead to the products, and those were at most 0.5 eV lower.", "As a test of the program alone, VASP made r²SCAN+rVV10 single points on the same structures for 1099 steps of smaller fragments without spin. Its barriers differed from our DFT code's by a mean 0.004 eV (0.6% of their mean size), and by at most 0.03."], "outcome": "On the lowest proposed path DFT couldn't converge this step's saddle, so the barrier is only an estimate, which may be too high or too low. The top is no stationary point: DFT relaxed it with its reacting coordinates held where PET-MAD's path was highest, and with springs on any other bond within the adsorbate that was about to part. ", "in_rev-vdW-DF2": {"apart": {"NH3*": "N to 1 Sc", "Cl*": "Cl to 2 Sc", "NH2*": "N to 2 Sc"}, "at_the_top": {"bonds_to_the_slab_Å": {"N1–Sc(s)": [2.25, 2.28], "Cl5–Sc(s)": [2.78]}, "own_bonds_Å": {"N1–H2": 1.03, "N1–H4": 1.03, "H3–Cl5": 1.3}, "bader_charge_e": -0.78, "bader_charges_e": {"N1": -1.32, "H2": 0.31, "H3": 0.27, "H4": 0.31, "Cl5": -0.34}, "work_function_eV": {"clean": 2.93, "with_it": 2.67}, "d_band_centre_of_the_bonded_atoms_when_clean_eV": 1.38, "largest_move_of_a_slab_atom_Å": 0.28, "wavenumbers_cm-1": "215i 44i 42 112 168 236 240 361 507 602 664 1461 2661 3310 3400", "structure_Å": "N1 0.00 0.00 1.76; H2 -0.62 0.56 2.36; H3 2.89 3.57 3.29; H4 0.60 -0.56 2.37; Cl5 4.08 3.70 2.79; Sc(s) 1.09 1.16 0.16; Sc(s) -1.11 -1.22 0.18; Sc(s) 3.69 3.98 0.06"}}, "notes": ["HCl* has no energy, as it relaxed to Cl* + H*."], "doubts": ["Some of these results are doubtful; see the notes after them."], "notes_on_the_results": {"doubts": ["No minimum was found for HCl on this face, so the barrier leaves out the products. With HCl as a gas they lie 2.19 eV above the reactants in rev-vdW-DF2, and 0.38 eV above this top, so freeing it takes at least that much more."]}, "run_times": ["a search for a fragment's poses with the learned potential PET-MAD (68 atoms): 104 s on 16 vCPUs (Intel Xeon).", "a search for a step's saddles with the learned potential PET-MAD (69 atoms): 2,166 s on 16 vCPUs (Intel Xeon).", "rev-vdW-DF2 search for a saddle and its ends in our DFT code, with the learned potential PET-MAD choosing the steps (69 atoms): 444 s on 16 vCPUs (AMD EPYC).", "rev-vdW-DF2 relaxation of a slab in our DFT code (64 atoms): 66 s on 16 vCPUs (Intel Xeon).", "rev-vdW-DF2 single point on a slab in our DFT code, with a search for lower electronic states, 3 runs (64 to 69 atoms): 44 to 495 s each on 16 vCPUs (Intel Xeon).", "r²SCAN+rVV10 single point on a slab in our DFT code, with a search for lower electronic states, 2 runs (64 to 69 atoms): 106 to 309 s each on 16 vCPUs (AMD EPYC, Intel Xeon).", "optB88-vdW single point on a slab in our DFT code, with a search for lower electronic states, 2 runs (64 to 69 atoms): 40 to 57 s each on 16 vCPUs (AMD EPYC, Intel Xeon).", "RPBE single point on a slab in our DFT code, with a search for lower electronic states, 2 runs (64 to 69 atoms): 38 to 131 s each on 16 vCPUs (AMD EPYC, Intel Xeon).", "searches for saddles and their ends with a learned potential, and not DFT (69 atoms): 48 s on one shared H100.", "rev-vdW-DF2 force constants of an adsorbate by finite differences in our DFT code (69 atoms): 649 s on 16 vCPUs (Intel Xeon)."]}